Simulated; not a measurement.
{"formula": "Ba4VN4", "space_group": "P-1", "property": "Seebeck coefficient against doping and temperature", "of": {"carriers": "electrons"}, "method": {"name": "Boltzmann equation at a constant relaxation time, on HSE06's bands with spin–orbit coupling, as our own script fitted them to its levels and r²SCAN's", "program": "The DFT code and BoltzTraP2 26.3.1", "known_error": "In our tests on 16 doped crystals with gaps under 1 eV in r²SCAN, it missed 66 measured coefficients by 20 μV/K in the median, and nine in ten by under 70. Our checks add no k-points between the lines that a note describes, so a value can occasionally be off by several times what they show, above all where many bands cross near an edge, as in a supercell."}, "notes": ["Each mass is that of one parabolic band with as many electrons and the same conductivity or Seebeck coefficient. Those are of the electrons alone, and count the undoped crystal's own among them.", "The values without an axis are for grains of all orientations side by side. In so low a symmetry the axes are the conductivity's principal ones, which are found anew at each doping and temperature.", "While one sign of carrier conducts, the coefficient depends on how the relaxation time changes with energy, and not on its length. The second set of values has scattering in proportion to the density of states, which in doped crystals missed measurements by more, nearly always falling short, and sometimes had the wrong sign.", "The highest power factor is sought among the dopings of 10¹⁷ to 10²¹ per cm³ that give the coefficient the carriers' own sign, and leave the Fermi level within 0.5 eV of the gap.", "Doping only moves the Fermi level in the static crystal's bands, which is crude at 10²¹ per cm³. Phonon drag and polarons are left out, and whether the crystal can be so doped or so heated isn't calculated."], "caution": "Some of these results are doubtful; see the notes after them.", "values": {"net_doping_per_cm3": [1e+18, 1e+19, 1e+20, 1e+21], "seebeck_coefficient_microvolt_per_K": {"300 K": [-533, -341, -171, -63], "600 K": [-51, -274, -266, -102], "900 K": [-7, -43, -226, -128]}, "seebeck_coefficient_with_scattering_by_density_of_states_microvolt_per_K": {"300 K": [-459, -265, -85, -18], "600 K": [-51, -221, -176, -48], "900 K": [33, 4, -151, -80]}, "seebeck_coefficient_by_axis_microvolt_per_K": {"best conducting": {"300 K": [-527, -336, -167, -68], "600 K": [59, -214, -264, -103], "900 K": [75, 39, -197, -127]}, "second": {"300 K": [-532, -339, -165, -59], "600 K": [-202, -326, -261, -97], "900 K": [-105, -133, -238, -126]}, "third": {"300 K": [-552, -358, -188, -56], "600 K": [-328, -393, -274, -104], "900 K": [-268, -281, -287, -134]}}, "conductivity_over_relaxation_time_1e18_per_ohm_m_s": {"300 K": [0.035, 0.35, 3.1, 20], "600 K": [0.27, 0.36, 2.3, 17], "900 K": [1.4, 1.4, 2.2, 14]}, "conductivity_over_relaxation_time_by_axis_1e18_per_ohm_m_s": {"best conducting": {"300 K": [0.059, 0.58, 5.1, 33], "600 K": [0.53, 0.62, 3.7, 27], "900 K": [2.7, 2.7, 3.7, 23]}, "second": {"300 K": [0.026, 0.26, 2.3, 14], "600 K": [0.16, 0.24, 1.6, 12], "900 K": [0.8, 0.83, 1.5, 9.5]}, "third": {"300 K": [0.02, 0.2, 1.9, 12], "600 K": [0.12, 0.21, 1.5, 11], "900 K": [0.56, 0.61, 1.4, 9.3]}}, "undoped_seebeck_coefficient_microvolt_per_K": {"300 K": -64, "600 K": -15, "900 K": -3}, "undoped_seebeck_coefficient_with_scattering_by_density_of_states_microvolt_per_K": {"300 K": -220, "600 K": -21, "900 K": 36}, "undoped_seebeck_coefficient_by_axis_microvolt_per_K": {"best conducting": {"300 K": 97, "600 K": 95, "900 K": 79}, "second": {"300 K": -369, "600 K": -175, "900 K": -102}, "third": {"300 K": -411, "600 K": -309, "900 K": -266}}, "undoped_conductivity_over_relaxation_time_1e18_per_ohm_m_s": {"300 K": 0.0032, "600 K": 0.27, "900 K": 1.4}, "undoped_conductivity_over_relaxation_time_by_axis_1e18_per_ohm_m_s": {"best conducting": {"300 K": 0.0063, "600 K": 0.54, "900 K": 2.7}, "second": {"300 K": 0.0018, "600 K": 0.15, "900 K": 0.79}, "third": {"300 K": 0.0013, "600 K": 0.12, "900 K": 0.55}}, "undoped_carriers_of_each_sign_per_cm3": {"300 K": 5e+16, "600 K": 5.7e+18, "900 K": 3.7e+19}, "fermi_level_above_the_conduction_band_bottom_eV": {"300 K": [-0.1, -0.03, 0.04, 0.16], "600 K": [-0.17, -0.13, -0.02, 0.14], "900 K": [-0.18, -0.17, -0.09, 0.11]}, "conductivity_mass_in_electron_masses": {"300 K": [0.81, 0.81, 0.91, 1.4], "600 K": [1.2, 1.2, 1.2, 1.7], "900 K": [1.6, 1.6, 1.6, 2.0]}, "seebeck_mass_in_electron_masses": {"300 K": [1.4, 1.4, 1.6, 2.2], "600 K": [1.8, 1.8, 1.8, 1.8], "900 K": [null, 1.8, 1.8, 1.7]}, "highest_power_factor_over_relaxation_time_1e10_W_per_m_K2_s": {"300 K": 11, "600 K": 22, "900 K": 25}, "doping_at_that_power_factor_per_cm3": {"300 K": 4e+20, "600 K": 4e+20, "900 K": 6e+20}, "seebeck_coefficient_at_that_power_factor_microvolt_per_K": {"300 K": -107, "600 K": -163, "900 K": -171}, "gap_of_these_bands_eV": 0.36}, "structure": {"cell": {"a": 6.666, "b": 7.185, "c": 9.863, "alpha": 69.52, "beta": 75.48, "gamma": 69.77}, "sites": [["Ba", "2i", 0.0858, 0.2429, 0.4439], ["Ba", "2i", 0.1733, 0.1803, 0.0277], ["Ba", "2i", 0.3893, 0.6968, 0.8543], ["Ba", "2i", 0.4, 0.3012, 0.6585], ["V", "2i", 0.1768, 0.685, 0.2187], ["N", "2i", 0.0599, 0.0944, 0.7839], ["N", "2i", 0.1336, 0.4949, 0.1542], ["N", "2i", 0.245, 0.5538, 0.4046], ["N", "2i", 0.4143, 0.7601, 0.1027]], "relaxed_in": "r²SCAN", "starting_structure": "a calculated one from the Materials Project"}, "ground_state": {"method": "r²SCAN", "program": "dft", "energy_above_hull_meV_per_atom": 26, "magnetic_order": "none"}, "notes_on_the_results": {"notes": ["The bands are r²SCAN's, corrected by a fit to HSE06's own levels at 49 k-points. Near the edges the fit misses a point that is left out of it by about 9 meV, on average.", "The bands have a gap of 0.36 eV, against a gap of 0.16 eV in r²SCAN with spin–orbit coupling. HSE06 was made self-consistent on a thin k-mesh, which can widen a narrow gap by about 0.05 eV.", "Within 0.3 eV of their bottom, the conduction bands have minima at a point near k = (0.23, 0.63, 0.42) (2 valleys), at a point near k = (0.47, 0.13, 0.37) (2 valleys, 0.10 eV higher) and at a point near k = (0.6, 0.3, 0.5) (2 valleys, 0.23 eV higher). Here k is in the reciprocal axes of the conventional cell. Valleys with a barrier of under 15 meV between them count as one. Where two bands cross, the interpolation can make the crossing look like a valley.", "The sums count the calculated bands' states within 1.2 eV of the band edges, with BoltzTraP2's limit on the Fermi function's argument (fd._FD_XMAX) set to 60. For the second set, our script finds the mean squared velocity at each energy in bins of 0.005 meV, on up to eight randomly shifted k-meshes.", "BoltzTraP2 interpolated the bands from 1,540 k-points that symmetry leaves distinct, and misses further points near the edges by about 1 meV. The crystal's lattice planes lie up to 9.1 Å apart, so each k-point near a band edge was put on a line of 16 across the zone, at right angles to those planes. As a check, the sums were repeated with lines of half as many, and with a Fourier series that is smoother from one line to the next, each time with other random shifts. That changes the given tables of Seebeck coefficients and conductivities by 1% or less, with a coefficient's size taken as at least 86 μV/K and at most 500. A Seebeck mass is also null where the coefficient is under 10 μV/K in size.", "The undoped crystal's own electrons and holes change the coefficient by 10 μV/K or more up to 10¹⁹ per cm³ at 600 K and up to 10²⁰ at 900 K, and the second set's often at heavier doping and lower temperature too. Those values hang on the gap, and on giving electrons and holes the same relaxation time.", "The undoped values hang on the gap, and the coefficient above all on the assumption that electrons and holes have the same relaxation time. At 900 K the two sets disagree even in its sign, so the bands alone don't settle it. At 300 K they hold only for a perfect crystal, since a real one's defects can outnumber so few carriers.", "The remaining notes are on the crystal's structure and ground state.", "In r²SCAN, a gap as narrow as this crystal's is often half the real one, or less."]}, "run_times": {"this_property": ["r²SCAN+SOC single point with band energies, 10 runs (18 atoms, 48 k-points): from 32 s (bands at 7 k-points) to 2.0 min (bands at 95 k-points) on 16 vCPUs (Intel Xeon), summing to 13 min.", "Gaussian-process model of a hybrid's correction to the bands, 4 runs: 2 to 4 s each on 4 vCPUs (AMD EPYC), summing to 11 s.", "HSE06+SOC single point with band energies, 4 runs (18 atoms, 12 k-points, light settings): from 78 s (bands at 9 k-points) to 2.4 min (bands at 12 k-points) on 32 vCPUs (Intel Xeon), summing to 7.4 min.", "r²SCAN+SOC single point with band energies, 11 runs (18 atoms, 48 k-points): from 68 s (bands at 89 k-points) to 2.3 min (bands at 90 k-points) on 16 vCPUs (Intel Xeon), summing to 18 min.", "BoltzTraP2, band interpolation and Boltzmann transport, 3 runs (18 atoms, 7 bands): from 21 s (1,164 irreducible k-points) to 26 s (1,540 irreducible k-points) on 4 vCPUs (AMD EPYC), summing to 70 s.", "BoltzTraP2, band interpolation and search for valleys (18 atoms, 7 bands, 562 irreducible k-points): 7 s on 4 vCPUs (AMD EPYC).", "Together these used 12 vCPU-hours."]}}